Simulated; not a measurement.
{"formula": "Cs2EuF5", "space_group": "C2/m", "property": "effective masses", "method": {"name": "r²SCAN without spin–orbit coupling or phonons, as the bare bands' conductivity masses, averaged over each edge's carriers at 300 K", "program": "The DFT code and BoltzTraP2 26.3.1"}, "notes": ["A carrier's mass is the harmonic mean over directions.", "The distance to the next band is the least at one k-point, among the states within 0.1 eV of the edge.", "A density-of-states mass is that of one band with both spins which would hold as many carriers.", "Spin–orbit coupling on its heavy atoms can change the masses markedly.", "The moments are held in their order, which a real crystal may have lost at 300 K. Another order, even of nearly the same energy, can halve or double a heavy mass.", "Values are capped at 50 mₑ. A heavier mass is only rough, and the interpolation's noise can make it far too light.", "Coordinates of k are in the reciprocal axes of the conventional cell.", "The remaining notes are on the crystal's structure and ground state.", "r²SCAN puts Eu's filled 4f levels too high, which narrows the gap of a compound of divalent Eu or closes it, and its volume can be 5% too small. It also binds trivalent Eu too weakly, by about 0.6 eV for each Eu atom beyond its usual error, in our test against measurement.", "Beside the open 4f shell of trivalent Ce, Eu or Yb, the gap in r²SCAN usually opens at the 4f levels, and was 4 to 8 times too narrow in our tests on five oxides.", "r²SCAN can choose the wrong magnetic order, or give one to a crystal that really has none."], "caution": "Some of these results are doubtful; see the notes after them.", "values": {"electron_mass_mₑ": 43, "electron_masses_by_direction_mₑ": {"along b": 14, "at 17° from a": "over 50", "at 17° from the normal to the ab plane": "over 50"}, "electron_density_of_states_mass_mₑ": 15, "effective_density_of_conduction_states_at_300_K_per_cm3": 1.4e+21, "conduction_bottom_at": "Γ", "distance_to_the_next_conduction_band_of_its_spin_eV": 0.0, "distance_to_the_conduction_bottom_of_the_other_spin_eV": 3.72, "hole_mass_mₑ": "over 50", "hole_masses_by_direction_mₑ": {"along b": 27, "at 6° from a": "over 50", "at 6° from the normal to the ab plane": "over 50"}, "hole_density_of_states_mass_mₑ": 21, "effective_density_of_valence_states_at_300_K_per_cm3": 2.4e+21, "valence_top_at": "zone-boundary point k = (0, 0, 0.5)", "distance_to_the_next_valence_band_of_its_spin_eV": 0.0, "distance_to_the_valence_top_of_the_other_spin_eV": 1.71}, "structure": {"cell": {"a": 14.891, "b": 6.584, "c": 8.275, "beta": 120.77}, "sites": [["Cs", "4i", 0.0216, 0, 0.7572], ["Cs", "4i", 0.3295, 0, 0.7237], ["Eu", "4i", 0.3199, 0, 0.2265], ["F", "4e", 0.25, 0.25, 0], ["F", "4i", 0.1644, 0, 0.203], ["F", "4i", 0.4448, 0, 0.1589], ["F", "8j", 0.13, 0.2531, 0.5684]], "relaxed_in": "r²SCAN", "starting_structure": "a guess, made by putting other elements into another crystal's structure, and relaxing or resizing it with learned potentials"}, "ground_state": {"method": "r²SCAN", "program": "dft", "energy_above_hull_meV_per_atom": 2, "magnetic_order": "ferromagnetic", "kind_of_order_is_decided_in_this_method": false}, "notes_on_the_results": {"notes": ["The conduction band comes within 0.02 eV of its bottom at the zone-boundary point k = (0, 0, 0.5) too.", "Electrons, whose edge lies at Γ: 14.4 mₑ along b, 2300 at 17° from a and 2500 at 17° from the normal to the ab plane, with a harmonic mean of 42.8. Their band comes within 0.02 eV of that edge at the zone-boundary point k = (0, 0, 0.5), where the gap counts as direct. Their density-of-states mass, that of one band with both spins which would hold as many carriers as all their valleys do, is 14.7 mₑ. At the edge's own wavevector, the next band of its spin lies 0.13 eV higher. Among the states within 0.1 eV of the edge, that vertical distance falls to zero. The other spin's edge lies about 3.72 eV higher.", "Holes, whose edge lies at the zone-boundary point k = (0, 0, 0.5): 27.2 mₑ along b, 860 at 6° from a and 2600 at 6° from the normal to the ab plane, with a harmonic mean of 78. Their density-of-states mass, that of one band with both spins which would hold as many carriers as all their valleys do, is 20.7 mₑ. At the edge's own wavevector, the next band of its spin lies 0.01 eV lower. Among the states within 0.1 eV of the edge, that vertical distance falls to zero. The other spin's edge lies about 1.71 eV lower.", "HSE06 puts the valence top at Γ, so the holes' masses may differ from these.", "The gap of these bands, 0.88 eV, is well under HSE06's, 5.13, so their edges may be other states than the real ones, or have other shapes.", "The remaining notes are on the crystal's structure and ground state.", "Its Eu has a moment of about 6 μB, which marks it as trivalent, or nearly so. The real trivalent ion has no moment in its ground state, since its orbital moment, which is left out here, cancels its spin. r²SCAN also puts its one empty majority-spin 4f level at or just above the Fermi level, which closes any real gap or makes it far too narrow.", "The magnetic order is undecided, since the lowest states are too close to rank with confidence."], "on_the_method": {"known_error": "We have no test on magnets or on bands as narrow as its electrons' and holes', whose masses depend strongly on the functional, and whose real carriers often hop as small polarons."}}, "run_times": {"this_property": ["r²SCAN single point with band energies, 5 runs (16 atoms, 128 k-points, spin-polarised): from 10 s (bands at 1 k-point) to 1.7 min (bands at 320 k-points) on 16 vCPUs, summing to 2.9 min.", "BoltzTraP2, band interpolation and Boltzmann transport (16 atoms, 8 bands, 98 irreducible k-points): 4 s on 4 vCPUs (AMD EPYC).", "Together these used 47 vCPU-minutes."]}}